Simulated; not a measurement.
{"formula": "LaRu2C2", "space_group": "Fddd", "property": "relaxed structure and formation energy", "method": {"name": "r²SCAN", "program": "dft", "known_error": "On alloys and other crystals with few anions or none in our tests, it missed measured formation enthalpies by 0.05 eV per atom and volumes by 1.5% on average. Its competing phases and elements may have used any of our builds. Put on one zero, their energies agreed within 0.13 meV per atom in nine of ten, but about one magnetic run in fifty ended in another state."}, "notes": ["A learned potential took the relaxation's first steps, and DFT finished it. No distortion of lower symmetry was looked for, except any that an order of spins or orbitals brings, so the crystal may be unstable against one.", "The hull is built from a list of measured and predicted phases of these elements, in the same method. Most of those were relaxed by a learned potential and then loosely by DFT, which in a few left the potential's cell as it was.", "In our tests the cohesive energies of 22 transition metals missed by 0.4 eV per atom on average, and a compound carries its elements' errors in proportion.", "The states at the Fermi level are averaged over about 0.1 eV.", "The formation energy is relative to double hcp La, hcp Ru and graphite.", "Our list of phases has no other structure of this formula, so none was compared."], "structure": {"origin_choice": 2, "cell": {"a": 6.325, "b": 9.115, "c": 9.791}, "sites": [["La", "8a", 0.125, 0.125, 0.125], ["Ru", "16g", 0.125, 0.125, 0.4894], ["C", "16f", 0.125, 0.4438, 0.125]], "relaxed_in": "r²SCAN", "before_relaxation": {"source": "a calculated one, made by putting other elements into a structure from the Materials Project or the Crystallography Open Database and relaxing it with the learned potential PET-OMat", "space_group": "Fddd", "origin_choice": 2, "cell": {"a": 6.295, "b": 9.152, "c": 9.881}, "sites": [["La", "8a", 0.125, 0.125, 0.125], ["Ru", "16g", 0.125, 0.125, 0.4895], ["C", "16f", 0.125, 0.4438, 0.125]]}}, "values": {"formation_energy_eV_per_atom": -0.195, "energy_above_hull_meV_per_atom": 40, "cohesive_energy_eV_per_atom": 6.55, "band_gap_eV": 0.0, "states_at_fermi_level_per_eV_per_atom": 0.51, "unenhanced_sommerfeld_coefficient_mJ_per_K2_per_mol_of_atoms": 1.2, "density_g_per_cm3": 8.59, "volume_Å3_per_atom": 14.11, "magnetic_order": "none", "dimensions_of_bonding": 3, "is_polar": false, "nearest_neighbours_Å": {"Ru–C": 2.04, "La–C": 2.91}, "neighbours": {"La": "6 C (2 at 2.91 and 4 at 2.98 Å), 10 Ru (4 at 2.99, 4 at 3.43 and 2 at 3.57 Å) and 4 La at 3.70 Å [4 more C at 3.57 Å]", "Ru": "4 C (2 at 2.04 and 2 at 2.12 Å), 3 Ru (1 at 2.65 and 2 at 2.78 Å) and 5 La (2 at 2.99, 2 at 3.43 and 1 at 3.57 Å) [RuC₄ tetrahedron, angles 96 to 126°]", "C": "4 Ru (2 at 2.04 and 2 at 2.12 Å) and 3 La (1 at 2.91 and 2 at 2.98 Å)"}, "lowest_mixture_of_other_formulas": [{"formula": "La11Ru12C18", "space_group": "I-43m", "share_of_atoms": 0.746, "formation_energy_eV_per_atom": -0.315, "structure_is_by_analogy": true}, {"formula": "Ru", "share_of_atoms": 0.182}, {"formula": "C", "share_of_atoms": 0.073}], "energy_above_that_mixture_meV_per_atom": 40}, "notes_on_the_results": {"notes": ["Through its 6 C, La shares edges with 4 La and 6 Ru, and corners with 4 La (La–C–La 156°) and 12 Ru. Through its 4 C, Ru shares edges with 3 La and 3 Ru, and corners with 6 La and 6 Ru (Ru–C–Ru 126 to 144°).", "The relaxed crystal is itself among the listed phases, one built by analogy with a form of PrRu₂B₂.", "No lower state came from starting with parallel or opposed spins."]}, "run_times": {"relaxation_and_ground_state": ["The learned potential PET-MAD, first guess at the structure, which DFT may not use (10 atoms): 7 s on 4 vCPUs (AMD EPYC).", "r²SCAN single point, 11 runs: from 7 s (10 atoms, 256 k-points, spin-polarised, light settings) to 39 s (20 atoms, 128 k-points, spin-polarised, light settings) on 4 vCPUs, summing to 3.2 min.", "r²SCAN relaxation (10 atoms, 256 k-points, 6 steps): 14 s on 4 vCPUs (Intel Xeon 6975P-C).", "r²SCAN single point with band energies (10 atoms, 7×7×7 k-mesh, bands at 280 k-points): 19 s on 4 vCPUs (Intel Xeon 6975P-C).", "Together these used 15 vCPU-minutes."]}}